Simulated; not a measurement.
{"property": "formation energy and charge levels of a defect in a 2D semiconductor or insulator", "host": "monolayer WS₂ (2H)", "formula": "WS2", "defect": "the atoms of CN on a site of S", "symbol": "CN_S", "series": ["Groups on a site of S, in monolayer WS₂, with what is put in changing", "Monolayers with CN on the site of an anion, with the host changing"], "method": "Plane-wave PAW DFT in our DFT code, on a free-standing monolayer that repeats only in its plane, with no symmetry and no vibrations. r²SCAN+rVV10 made 95 rough relaxations in a cell of 48 sites at one k-point, from different sites, remade bonds, random moves and net spins, and from the lowest neutral shapes among 120 relaxations in the learned potential PET-MAD and in another. r²SCAN+rVV10 relaxed the lowest few at each charge in the main cell of 108 sites at Γ, and HSE06, which has no dispersion here, relaxed the lowest few of those, and each charge's shape at the next. r²SCAN+rVV10 also tried HSE06's lowest. rev-vdW-DF2 relaxed only r²SCAN+rVV10's lowest, or failing that HSE06's. Each of these three functionals has its own lattice, which is held. Forces were brought under 0.025 eV/Å. The charges from −2 to +2 were tried. The screened hybrid is a single point on HSE06's structure. It is r²SCAN with a share of exact exchange that follows the sheet's calculated screening, from 7% at short range to 100% at long range. Spin–orbit coupling is only in the values that name it, which are single points with any moment along the normal. Each listed charge's lowest state in the main cell was tested by our DFT code's search for lower electronic states. A charged cell is corrected to a lone defect by our own form of the dielectric-slab correction (after Komsa and others, Phys. Rev. X 4, 031044), with r²SCAN+rVV10's static polarisabilities and the far atoms' potentials.", "lab_check_and_known_error": "This kind missed its lab check for levels, sites and ionisation energies, and passed it for the type of doping. The levels were measured by tunnelling in Mo and W dichalcogenides on substrates, while these sheets are free, and are themselves uncertain by 0.1 to 0.35 eV. With spin–orbit shifts added, HSE06's one-electron levels missed 21 measured depths by 0.30 eV on average (14% of the gap, against a mark of 10%), mostly by being shallower, and ordered 87% of clearly different pairs rightly. Its charge transition levels missed 12 by 0.29 eV (15%), the screened hybrid's by 0.27 (14%), and both ordered only 55% rightly. HSE06 had the measured type of doping in 24 of 26 cases, and the site, shape or spin in 10 of 14, some of them measured on thicker crystals, and two hosts' ionisation energies missed by 3% on average. Before doubtful measurements were set aside those were 25 of 29, 10 of 15 and, for three hosts, 6%. No formation energy was checked against a measurement. In r²SCAN+rVV10, and mostly in Mo and W dichalcogenides, a cell about twice as large moved formation energies and levels by 0.02 eV on average (under 1% of the mean energy or gap), though a shallow carrier's can move by 0.2. In that functional VASP repeated 49 formation energies to 0.02 eV on average (0.7% of their mean size), and 99 levels to under 0.01 eV (0.3% of the gap). In 59 cases from across this kind, a search with three times the starts found an HSE06 state that was over 0.1 eV lower (4% of a typical gap) at 10 of 195 charges, by up to 0.85 eV, though at none in a Mo or W dichalcogenide.", "definitions": "A defect counts as named while its guests stay near their sites and no other atom leaves its own by most of a bond. Other defects of the same atoms, such as swaps, weren't searched in full. Charge transition levels are thermodynamic, between the lowest shapes and spins found at each charge, and include the weakly screened energy of charging a sheet in vacuum. Of the band gaps, only the screened hybrid's and G₀W₀'s have that energy too, so a level just beyond another method's edge (a negative depth) can be inside a free sheet's gap. The screened hybrid's depths can be a few tenths of an eV too large, as its gap is mostly wider than G₀W₀'s and lacks spin–orbit coupling. A substrate or a dielectric would narrow the gap, and make donors and acceptors shallower. A carrier spreads over the cell if its mean weight on the outer half of the atoms is over 60% of that on all. A charge that is only such a carrier isn't counted, and a method that doesn't hold a charge has no value for its levels. A defect that is positive at mid-gap acts as a donor, and one that is negative as an acceptor, while a neutral one may still be a deep trap. There two charges are given where a level lies within 0.1 eV, and a neutral defect's spread carrier counts as given up. The screening length is 2π times the in-plane polarisability. One-electron levels are Kohn–Sham eigenvalues above that method's valence band, aligned by the far atoms with no charge correction. They're among the ten bands on either side of the last filled one, less those that spread over the cell. Without spin or spin–orbit coupling each holds two electrons. HSE06's solid reservoirs have r²SCAN+rVV10's cells, which are scaled to its own minimum unless they hold layers, chains or molecules. In a limit that is rich in one of the host's elements, the monolayer sets the other's, and no further compound is considered. A method in which the monolayer is unstable against its elements has no such limits. Heights count from the bent sheet, and nearest atoms are in Å from the defect's middle, with z along the normal. Moments are Hirshfeld's. A small v is a vacancy.", "notes": ["At the charge +2, r²SCAN+rVV10 didn't hold a further hole at the defect.", "At the charge -2, HSE06 didn't hold a further electron at the defect."], "host_values": {"lattice_constants_Å": {"HSE06": [3.159], "r²SCAN+rVV10": [3.17], "rev-vdW-DF2": [3.173]}, "bonds_in_HSE06_Å": {"W–S": [2.4]}, "band_gap_eV": {"HSE06": 2.36, "screened hybrid": 2.93, "r²SCAN+rVV10": 1.97, "rev-vdW-DF2": 1.86, "r²SCAN+rVV10 with spin–orbit coupling": 1.71, "G₀W₀ from r²SCAN, on HSE06's structure": 2.7}, "valence_band_from_the_vacuum_eV": {"HSE06": -6.11, "screened hybrid": -6.43, "r²SCAN+rVV10": -5.95, "rev-vdW-DF2": -5.93, "r²SCAN+rVV10 with spin–orbit coupling": -5.72}, "static_screening_length_in_r²SCAN+rVV10_Å": 37.7, "formation_energy_eV_per_formula_unit": {"HSE06": -2.74, "r²SCAN+rVV10": -2.55, "rev-vdW-DF2": -2.49}}, "formation_energy_when_neutral_eV": {"from graphite, N₂ gas and α-S": {"HSE06": 4.07, "r²SCAN+rVV10": 3.77, "rev-vdW-DF2": 3.68}, "on the two limits": "They are lower bounds, since a guest's own compounds with the host's elements may form first, which can raise them by several eV.", "W-rich, with C from graphite and N from N₂ gas": {"HSE06": 2.7, "r²SCAN+rVV10": 2.49, "rev-vdW-DF2": 2.43}, "S-rich, with C from graphite and N from N₂ gas": {"HSE06": 4.07, "r²SCAN+rVV10": 3.77, "rev-vdW-DF2": 3.68}}, "charge_with_the_Fermi_level_at_mid_gap": {"HSE06": "0", "screened hybrid": "0", "r²SCAN+rVV10": "0", "rev-vdW-DF2": "0"}, "charges_stable_within_the_gap": {"HSE06": [1, 0, -1], "screened hybrid": [1, 0, -1]}, "charge_transition_levels": [{"transition": "(+1/0)", "from_the_vacuum_eV": {"HSE06": -5.36, "screened hybrid": -5.43, "r²SCAN+rVV10": -5.41, "rev-vdW-DF2": -5.43, "r²SCAN+rVV10 with spin–orbit coupling": -5.41}, "above_the_valence_band_eV": {"HSE06": 0.76, "screened hybrid": 1.0, "r²SCAN+rVV10": 0.54, "rev-vdW-DF2": 0.5, "r²SCAN+rVV10 with spin–orbit coupling": 0.32}, "below_the_conduction_band_eV": {"HSE06": 1.6, "screened hybrid": 1.93, "r²SCAN+rVV10": 1.43, "rev-vdW-DF2": 1.36, "r²SCAN+rVV10 with spin–orbit coupling": 1.4}}, {"transition": "(0/-1)", "from_the_vacuum_eV": {"HSE06": -4.21, "screened hybrid": -4.3, "r²SCAN+rVV10": -4.28, "rev-vdW-DF2": -4.28, "r²SCAN+rVV10 with spin–orbit coupling": -4.28}, "above_the_valence_band_eV": {"HSE06": 1.9, "screened hybrid": 2.13, "r²SCAN+rVV10": 1.67, "rev-vdW-DF2": 1.65, "r²SCAN+rVV10 with spin–orbit coupling": 1.44}, "below_the_conduction_band_eV": {"HSE06": 0.46, "screened hybrid": 0.79, "r²SCAN+rVV10": 0.3, "rev-vdW-DF2": 0.21, "r²SCAN+rVV10 with spin–orbit coupling": 0.27}}], "agreement_of_the_methods": "HSE06, r²SCAN+rVV10 and rev-vdW-DF2 agree on the sign of the formation energy from the elements, and span 0.39 eV, or 10% of the largest. HSE06, screened hybrid, r²SCAN+rVV10 and rev-vdW-DF2 agree on its charge at mid-gap. From the vacuum, the 4 functionals' (+1/0) levels span 0.07 eV, or 3% of HSE06's gap. From the vacuum, the 4 functionals' (0/-1) levels span 0.09 eV, or 4% of HSE06's gap.", "states": [{"charge": 1, "method": "HSE06", "net_spin_μB": 0, "structure": "One C lies 0.33 Å inwards and 0.43 Å sideways from a site of S, with 1 N at 1.20 Å and 3 W at 1.98 and 2.39 (×2) Å. One N lies 0.25 Å outwards and 0.62 Å sideways from a site of S, with 1 C at 1.20 Å and 2 W at 2.36 Å.", "Bader_charges_e": ["C +0.43", "N -1.31"], "one_electron_levels_in_the_gap_eV": {"HSE06": ["2.28: empty, 53% on W, 36% on S, 8% on N"], "r²SCAN+rVV10 with spin–orbit coupling": ["1.52 (×2): empty", "1.56 (×2): empty", "1.65 (×2): empty"]}, "charge_correction_eV": 0.78, "nearest_atoms": ["C 0.45 0.26 1.26", "N -0.45 -0.26 1.84", "W 1.75 1.01 -0.04", "W 0.04 -1.78 0.09", "W -1.52 0.92 0.09", "S -3.16 0.03 1.59", "S -1.56 -2.75 1.59", "S 0.06 0.03 -1.49", "S 3.30 0.07 1.55", "S 1.71 2.82 1.55", "S -1.48 2.78 1.61", "S 1.66 -2.67 1.61", "W -3.10 -1.79 0.03", "W 3.24 -1.77 0.02", "W 0.09 3.69 0.02"]}, {"charge": 0, "method": "HSE06", "net_spin_μB": 1, "structure": "One C lies 0.33 Å inwards and 0.14 Å sideways from a site of S, with 1 N at 1.23 Å and 3 W at 2.17 (×2) and 2.27 Å. One N lies 0.65 Å outwards and 0.60 Å sideways from a site of S, with 1 C at 1.23 Å and 1 W at 2.45 Å.", "largest_moments_μB": ["N 0.47", "W 0.22", "W 0.22"], "Bader_charges_e": ["C +0.12", "N -1.05"], "one_electron_levels_in_the_gap_eV": {"HSE06": ["0.41: up, filled, 41% on W, 24% on N, 23% on S, 12% on C", "2.28: up, empty, 63% on W, 27% on S, 7% on N", "2.17: down, empty, 43% on W, 28% on N, 24% on S, 6% on C"], "r²SCAN+rVV10 with spin–orbit coupling": ["0.34: filled", "1.41: empty", "1.59: empty"]}, "nearest_atoms": ["C 0.32 -0.19 1.23", "N -0.32 0.19 2.20", "W 0.21 -1.93 -0.05", "W 1.78 0.79 -0.05", "W -1.36 0.79 0.07", "S -1.38 2.65 1.57", "S -2.99 -0.13 1.57", "S 0.17 -0.10 -1.59", "S 1.77 -2.83 1.53", "S 3.34 -0.12 1.53", "S 1.77 2.58 1.55", "S -1.35 -2.83 1.55"]}, {"charge": -1, "method": "HSE06", "net_spin_μB": 2, "structure": "One C lies 0.30 Å inwards from a site of S, with 1 N at 1.25 Å and 3 W at 2.21 Å. One N lies 0.95 Å outwards from a site of S, with 1 C at 1.25 Å.", "largest_moments_μB": ["N 0.96", "W 0.31", "W 0.30", "W 0.30"], "Bader_charges_e": ["C -0.04", "N -0.94"], "one_electron_levels_in_the_gap_eV": {"HSE06": ["0.86 (×2): up, filled, 43% on W, 26% on N, 21% on S, 10% on C"], "r²SCAN+rVV10 with spin–orbit coupling": ["0.75: filled", "0.80: filled"]}, "charge_correction_eV": 0.84, "nearest_atoms": ["C 0.00 0.00 1.23", "N 0.00 0.00 2.48", "W 0.00 -1.80 -0.07", "W -1.56 0.90 -0.07", "W 1.56 0.90 -0.07", "S 0.00 0.00 -1.65", "S 1.55 -2.70 1.53", "S -1.56 2.70 1.52", "S 3.11 0.00 1.53", "S 1.56 2.70 1.52", "S -3.11 0.00 1.52", "S -1.55 -2.70 1.52"], "next_states_found": [{"higher_by_eV": {"HSE06": 0.25}, "net_spin_μB": 0, "structure": "One C lies 0.27 Å inwards from a site of S, with 1 N at 1.23 Å and 3 W at 2.22 (×2) and 2.26 Å. One N lies 0.97 Å outwards from a site of S, with 1 C at 1.23 Å. Its moments are opposed (a broken-symmetry state), so this isn't a true gap between multiplets."}, {"higher_by_eV": {"HSE06": 0.35}, "net_spin_μB": 0, "structure": "One C lies 0.29 Å inwards and 0.10 Å sideways from a site of S, with 1 N at 1.22 Å and 3 W at 2.22 (×2) and 2.24 Å. One N lies 0.74 Å outwards and 0.56 Å sideways from a site of S, with 1 C at 1.22 Å and 1 W at 2.55 Å."}]}], "lowest_neutral_shapes_of_the_search": [{"method": "r²SCAN+rVV10, roughly, in the small cell", "above_the_lowest_eV": 0.0, "net_spin_μB": 1, "structure": "One C lies 0.33 Å inwards and 0.14 Å sideways from a site of S, with 1 N at 1.23 Å and 3 W at 2.17 (×2) and 2.27 Å. One N lies 0.65 Å outwards and 0.60 Å sideways from a site of S, with 1 C at 1.23 Å and 1 W at 2.46 Å."}, {"method": "r²SCAN+rVV10, roughly, in the small cell", "above_the_lowest_eV": 0.79, "net_spin_μB": 1, "structure": "One C lies 0.81 Å outwards and 0.42 Å sideways from a site of S, with 1 N at 1.25 Å and 1 W at 2.73 Å. From it, that site's other neighbours are 2 W at 3.17 Å. One N lies 0.34 Å inwards and 0.05 Å sideways from a site of S, with 1 C at 1.25 Å and 3 W at 2.20 (×2) and 2.21 Å."}, {"method": "r²SCAN+rVV10, roughly, in the small cell", "above_the_lowest_eV": 0.94, "net_spin_μB": 1, "structure": "One C lies 0.12 Å inwards and 0.57 Å sideways from a site of S, with 1 N at 1.23 Å and 3 W at 2.06, 2.42 and 2.75 Å. One N lies 0.66 Å sideways from a site of S, with 1 C at 1.23 Å and 2 W at 2.17 and 2.29 Å."}], "run_times": ["r²SCAN+rVV10 single point in our DFT code (48 atoms): 13 s on 4 vCPUs (AMD EPYC).", "r²SCAN+rVV10 rough relaxations of the search, up to eight in turn, in our DFT code, 19 runs (49 atoms): 233 to 2,223 s each on 4 vCPUs (AMD EPYC, AMD EPYC 9755, Intel Xeon).", "relaxations with a learned potential, and not DFT (49 atoms): 10 s on one shared H100.", "relaxations with the learned potential PET-MAD, and not DFT (49 atoms): 136 s on 16 vCPUs (AMD EPYC).", "r²SCAN+rVV10 single point in our DFT code, 5 runs (108 to 109 atoms): 25 to 343 s each on 16 vCPUs (AMD EPYC, Intel Xeon).", "r²SCAN+rVV10 relaxation in our DFT code, 6 runs (109 atoms): 102 to 275 s each on 16 vCPUs (AMD EPYC, Intel Xeon).", "HSE06 single point in our DFT code (108 atoms): 15 s on one H200.", "HSE06 relaxation in our DFT code, 6 runs (109 atoms): 13 to 52 s each on one H100.", "HSE06 relaxation in our DFT code, 3 runs (109 atoms): 15 to 16 s each on one H200.", "HSE06 search for a lower electronic state in our DFT code, 2 runs (109 atoms): 37 to 75 s each on one H100.", "r²SCAN+rVV10 search for a lower electronic state in our DFT code, 3 runs (109 atoms): 155 to 407 s each on 16 vCPUs (AMD EPYC, Intel Xeon).", "screened hybrid single point in our DFT code (108 atoms): 26 s on one H100.", "screened hybrid single point with a search for a lower electronic state in our DFT code, 3 runs (109 atoms): 52 to 107 s each on one H100.", "rev-vdW-DF2 single point in our DFT code (108 atoms): 22 s on 16 vCPUs (AMD EPYC).", "rev-vdW-DF2 relaxation with a search for a lower electronic state in our DFT code, 3 runs (109 atoms): 150 to 419 s each on 16 vCPUs (AMD EPYC, Intel Xeon).", "r²SCAN+rVV10 spin–orbit single point in our DFT code (108 atoms): 12 s on one H200.", "r²SCAN+rVV10 spin–orbit single point with a search for a lower electronic state in our DFT code, 2 runs (109 atoms): 20 to 38 s each on one H100.", "HSE06 search for a lower electronic state in our DFT code (109 atoms): 35 s on one H200.", "r²SCAN+rVV10 spin–orbit single point with a search for a lower electronic state in our DFT code (109 atoms): 32 s on one H200."]}